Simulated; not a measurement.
{"material": "amorphous Ge₆₈Si₁₇Al₁₅ oxide", "family": "optical oxide films and glasses", "design": {"base": "Ge", "second": "Si", "second_percent": 17, "third": "Al", "third_percent": 15, "fourth": null, "fourth_percent": 0}, "nominal_atomic_percent": {"Al": 5.13, "Ge": 23.25, "O": 65.81, "Si": 5.81}, "method": "One cell of this glass, which learned potentials quenched from the melt and DFT then relaxed. One cell's values scatter about the glass's. Springs kept the hot anions from pairing. So fast a quench leaves more disorder than a real glass has, and the composition may really crystallise or unmix. VASP then calculated the cells in r²SCAN+rVV10 at one k-point, without spin. A cell counts as relaxed if no force is over 0.15 eV/Å. A learned potential proposes how the ions follow a strain or a field, and directions in which it slides are pinned. That can leave one cell's modulus a fifth too high. The moduli are Voigt's averages, an upper bound. Neighbours are counted within 1.32 times the cation's usual distance to its three nearest anions, and their means are over the cations. The mean bond length averages each kind of bond's median. The formation energy is from the elements' crystals and molecules, whose runs had their own cutoff and k-meshes, with no correction. The electrons' responses are plain r²SCAN's. The spectrum is of independent electrons on a finer mesh, with the empty bands raised by HSE06's shift. Tauc's line is fitted where α is 30,000 to 200,000 per cm, and no gap is given where it ends well below the cells' lowest transitions. The index is at 633 nm, from ε∞ in a finite field, with that spectrum's dispersion.", "check_against_measurements": {"summary": "Against measurements on dense films and bulk glasses of oxides and oxynitrides, this method's mean error, and its root-mean-square error in a change, were: density 1% low and 5% (45 cases); Young's modulus 18% low and 21% (29 cases); index 1% high and 3% (34 cases); dielectric constant κ 3% low and 37% (76 cases); Tauc gap 13% low and 23% (31 cases, and 1 with no value). Over amorphous materials of all sorts, they were 1% high and 2% for 50 bond lengths, and 1% high and 13% for 53 coordination numbers. No formation energy or thermal conductivity was compared.", "properties": {"density": {"bar": "met", "least_change_taken_as_resolved": "12%"}, "Young's modulus": {"bar": "missed, with an error in a change of 21% (23% among films), against a bar of 11% and 64% for predicting no change", "least_change_taken_as_resolved": "26%"}, "refractive index": {"bar": "missed, with an error in a change of 4.1% among films, against a bar of 3.5% and 19% for predicting no change", "least_change_taken_as_resolved": "7%"}, "dielectric constant κ": {"bar": "missed, with an error in a change of 37% (45% among films), against a bar of 15% and 90% for predicting no change", "least_change_taken_as_resolved": "57%"}, "Tauc gap": {"bar": "missed, with an error in a change of 23%, against a bar of 9% and 39% for predicting no change", "least_change_taken_as_resolved": "26%"}, "mean bond length": {"bar": "missed, with an error in a change of 2.7% among films, against a bar of 2% and 22% for predicting no change", "least_change_taken_as_resolved": "4%"}, "mean coordination number": {"bar": "missed, with an error in a change of 13% (15% among films), against a bar of 10% and 69% for predicting no change", "least_change_taken_as_resolved": "17%"}}}, "atoms_in_the_cell": {"Al": 4, "Ge": 23, "O": 64, "Si": 6}, "density_g_per_cm3": 3.296, "youngs_modulus_gpa": 50.35, "mean_coordination": 4.03, "mean_bond_length_angstrom": 1.726, "formation_energy_ev_per_atom": -2.079, "bulk_modulus_gpa": 30.0, "shear_modulus_gpa": 20.63, "failures": [], "structure_from_the_learned_potential": {"cubic_cell_side_angstrom": 11.516, "positions_angstrom": {"Al": [[2.082, 5.277, 2.243], [7.95, 2.161, 8.366], [6.193, 4.641, 4.155], [10.424, 7.199, 10.037]], "Ge": [[4.465, 0.781, 0.971], [9.529, 8.24, 7.177], [11.169, 7.307, 4.714], [9.173, 11.508, 4.295], [4.121, 5.488, 10.145], [9.261, 8.761, 0.878], [5.785, 1.102, 9.526], [5.316, 5.811, 1.46], [1.697, 5.948, 7.079], [4.087, 1.863, 3.951], [8.982, 11.383, 10.324], [3.568, 5.018, 4.769], [0.78, 2.782, 0.068], [7.677, 3.492, 1.738], [1.11, 5.913, 11.481], [11.369, 10.882, 7.848], [7.196, 9.655, 5.951], [6.562, 0.492, 2.859], [3.374, 8.014, 8.823], [9.273, 5.181, 3.871], [2.224, 3.376, 8.73], [7.172, 7.656, 3.282], [2.213, 0.97, 6.441]], "O": [[4.296, 9.028, 7.768], [8.472, 2.219, 6.764], [4.564, 3.503, 4.466], [7.562, 0.505, 9.38], [5.444, 5.409, 11.29], [5.5, 0.845, 4.228], [1.967, 7.411, 7.97], [1.563, 4.217, 0.779], [6.003, 7.311, 2.01], [8.579, 10.014, 11.298], [1.004, 1.41, 1.097], [10.131, 11.409, 8.995], [9.798, 7.123, 8.425], [3.192, 5.291, 6.439], [10.736, 9.518, 6.99], [6.636, 8.715, 4.558], [10.668, 3.34, 0.053], [7.83, 8.7, 7.263], [7.964, 11.053, 3.103], [0.6, 6.392, 5.83], [8.473, 8.392, 2.421], [2.721, 2.267, 7.491], [7.051, 1.933, 2.031], [5.04, 5.916, 4.489], [0.468, 8.61, 3.903], [6.226, 2.451, 8.563], [4.765, 11.398, 8.851], [2.739, 8.936, 10.176], [5.894, 10.642, 6.532], [0.511, 0.553, 6.689], [3.911, 1.954, 2.191], [5.59, 11.169, 1.684], [3.733, 3.942, 9.448], [9.148, 2.887, 9.355], [10.722, 9.379, 1.595], [0.064, 8.492, 10.127], [8.028, 3.552, 0.059], [6.298, 4.519, 2.29], [3.104, 11.382, 0.504], [2.64, 6.227, 10.704], [1.167, 4.628, 8.109], [7.243, 3.405, 4.692], [1.283, 10.428, 8.706], [2.589, 1.49, 4.774], [11.351, 5.757, 10.401], [9.269, 1.719, 4.348], [9.332, 7.384, 11.399], [2.078, 4.857, 3.912], [9.592, 4.197, 5.275], [1.147, 6.588, 1.549], [5.221, 1.553, 11.112], [9.322, 1.182, 11.407], [3.753, 5.517, 1.995], [3.307, 11.162, 6.632], [8.521, 10.794, 5.735], [7.654, 6.032, 3.998], [10.588, 6.216, 3.461], [0.85, 10.637, 11.248], [1.311, 10.625, 2.356], [10.701, 10.886, 3.838], [9.643, 7.634, 5.514], [1.394, 2.46, 9.98], [4.581, 6.759, 9.048], [9.1, 4.115, 2.499]], "Si": [[4.564, 10.572, 7.452], [8.624, 2.856, 5.333], [1.552, 11.397, 0.948], [9.308, 2.761, 10.926], [1.225, 9.564, 10.092], [0.003, 9.832, 2.919]]}}, "structure_relaxed_by_dft": {"cubic_cell_side_angstrom": 11.439, "positions_angstrom": {"Al": [[2.07, 5.336, 2.259], [7.937, 2.127, 8.29], [6.163, 4.604, 4.142], [10.327, 7.135, 9.957]], "Ge": [[4.428, 0.825, 0.935], [9.446, 8.127, 7.11], [11.098, 7.247, 4.686], [9.133, 11.392, 4.238], [4.151, 5.424, 10.042], [9.209, 8.669, 0.891], [5.72, 1.193, 9.433], [5.305, 5.782, 1.442], [1.65, 5.904, 7.09], [4.039, 1.873, 3.924], [8.899, 11.282, 10.253], [3.558, 5.042, 4.787], [0.78, 2.787, 0.146], [7.627, 3.445, 1.71], [1.128, 5.91, 11.402], [11.259, 10.767, 7.752], [7.141, 9.608, 5.943], [6.497, 0.452, 2.84], [3.343, 7.973, 8.806], [9.242, 5.123, 3.842], [2.216, 3.322, 8.699], [7.145, 7.602, 3.3], [2.144, 0.952, 6.355]], "O": [[4.253, 9.02, 7.772], [8.461, 2.111, 6.689], [4.525, 3.507, 4.452], [7.478, 0.525, 9.332], [5.464, 5.35, 11.202], [5.434, 0.825, 4.208], [1.931, 7.389, 7.942], [1.542, 4.237, 0.847], [6.006, 7.281, 1.991], [8.496, 9.936, 11.266], [0.965, 1.417, 1.188], [9.97, 11.259, 8.855], [9.706, 6.992, 8.347], [3.169, 5.269, 6.466], [10.714, 9.352, 6.911], [6.564, 8.673, 4.551], [10.594, 3.35, 0.086], [7.763, 8.635, 7.253], [7.893, 10.916, 3.078], [0.497, 6.331, 5.886], [8.496, 8.298, 2.473], [2.669, 2.207, 7.449], [6.987, 1.889, 2.003], [5.047, 5.911, 4.499], [0.535, 8.518, 3.894], [6.23, 2.52, 8.467], [4.651, 0.01, 8.761], [2.667, 8.877, 10.162], [5.863, 10.625, 6.523], [0.44, 0.528, 6.584], [3.866, 1.984, 2.165], [5.517, 11.085, 1.639], [3.766, 3.872, 9.347], [9.155, 2.84, 9.262], [10.709, 9.254, 1.563], [11.412, 8.491, 10.025], [7.958, 3.491, 0.02], [6.258, 4.477, 2.281], [3.06, 11.379, 0.419], [2.646, 6.142, 10.575], [1.134, 4.566, 8.105], [7.203, 3.351, 4.657], [1.265, 10.397, 8.639], [2.509, 1.532, 4.71], [11.291, 5.724, 10.324], [9.221, 1.682, 4.25], [9.234, 7.294, 11.322], [2.053, 4.953, 3.936], [9.565, 4.131, 5.24], [1.189, 6.661, 1.516], [5.182, 1.646, 11.029], [9.32, 1.153, 11.32], [3.743, 5.506, 1.985], [3.261, 11.076, 6.5], [8.508, 10.694, 5.704], [7.619, 5.967, 3.991], [10.583, 6.131, 3.42], [0.782, 10.622, 11.17], [1.374, 10.516, 2.331], [10.661, 10.772, 3.785], [9.526, 7.563, 5.421], [1.433, 2.434, 10.001], [4.584, 6.734, 8.975], [9.058, 4.078, 2.451]], "Si": [[4.5, 10.553, 7.398], [8.59, 2.794, 5.276], [1.533, 11.345, 0.945], [9.274, 2.733, 10.838], [1.168, 9.534, 10.03], [0.064, 9.72, 2.885]]}}, "run_times": ["melt and quench on the learned potential PET-MAD-S 1.6 (with VASP's single points, to correct its pressure), 6 runs (97 to 102 atoms): 5,889 to 11,684 s each on 4 vCPUs (AMD EPYC).", "r²SCAN+rVV10 relaxation in VASP, 6 runs (97 to 102 atoms): 594 to 2,361 s each on 16 vCPUs (AMD EPYC, Intel Xeon).", "r²SCAN response to a field in VASP, 4 runs (97 to 102 atoms): 2,310 to 3,250 s each on 16 vCPUs (AMD EPYC, Intel Xeon).", "r²SCAN response to a field in VASP (again, by damped steps, as the Born charges had missed their sum rule), 3 runs (97 to 102 atoms): 3,997 to 4,793 s each on 16 vCPUs (AMD EPYC).", "r²SCAN+rVV10 force constants in VASP, 4 runs (97 to 102 atoms): 856 to 2,110 s each on 16 vCPUs (AMD EPYC).", "r²SCAN+rVV10 elastic constants in VASP, 6 runs (97 to 102 atoms): 2,198 to 4,895 s each on 16 vCPUs (AMD EPYC, Intel Xeon).", "HSE06 levels in VASP, 4 runs (97 to 102 atoms): 253 to 390 s each on 16 vCPUs (AMD EPYC, Intel Xeon).", "r²SCAN optical spectrum in VASP, 4 runs (97 to 102 atoms): 743 to 1,505 s each on 16 vCPUs (AMD EPYC, Intel Xeon)."]}